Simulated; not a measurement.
{"formula": "La2Zn4In3Ga", "space_group": "P-4m2", "property": "orbital make-up of the electronic states", "method": {"name": "r²SCAN, with Löwdin's projections of the states", "program": "our DFT code", "known_error": "In our tests on 61 crystals, our DFT code and VASP agreed within 0.05 eV on a centre and 1 point on a share nine times in ten, but another choice of orbitals often changes a share by 10 to 60% of itself, and typically moves a centre by 0.1 eV, or by 0.3 for an early metal's d and 0.7 for a metal's p."}, "notes": ["Our DFT code projects the states on free atoms' orbitals, made orthogonal by Löwdin's method, and our own script averages over energy, so counts and shares are approximate.", "A shell's centre is the mean energy of the middle 80% of its filled states, over all its element's atoms, and its marks are the means around their 10% and 90% points. Its count includes its share of the bonds, so a formally empty shell has one too.", "In our tests against measurement (in arXiv:1505.05245 and arXiv:2007.11150), r²SCAN put the d states of Zn and Cd 1.6 to 3.2 eV too high.", "Energies are from the Fermi level, and states are counted down to −12 eV, or −17 for La 5d, Zn 3d, In 5s, In 5p, Ga 4s and Ga 4p. A shell may have gaps between its marks, so its centre is a mean and needn't be a level. Weight in a distant band can pull a mark far out, and the centre too.", "Densities of states are of both spins, and are converged to about 5%, except beside narrow peaks and in dips. Those at the Fermi level are averaged over about 0.1 eV, so beside a steep edge they take in its tail.", "The rest of the states lies in shells that aren't named, such as most elements' outer s, or in no orbital, as between the atoms. Most metals' empty p shells aren't projected on, so their neighbours' counts and shares take in part of that weight.", "The d shell of La is wide enough to take in part of the neighbours' states, so its weight in the filled states and at the Fermi level can be too high.", "The f shell of La is empty in the free atom, so its count is mixed in from other states, and its weight in the filled states and at the Fermi level depends much on the projection.", "These states are calculated without spin–orbit coupling, which would split In 5p."], "structure": {"cell": {"a": 4.456, "c": 11.13}, "sites": [["La", "2g", 0, 0.5, 0.2537], ["Zn", "1a", 0, 0, 0], ["Zn", "1b", 0.5, 0.5, 0], ["Zn", "2g", 0, 0.5, 0.6319], ["In", "1c", 0.5, 0.5, 0.5], ["In", "2g", 0, 0.5, 0.8653], ["Ga", "1d", 0, 0, 0.5]], "relaxed_in": "r²SCAN", "starting_structure": "a calculated one from the Alexandria database"}, "values": {"filled_shells": {"La 5d": {"electrons_per_atom": 2.4, "centre_eV": -2.05, "lower_mark_eV": -6.4, "upper_mark_eV": -0.3}, "La 4f": {"electrons_per_atom": 0.1, "centre_eV": -1.38, "lower_mark_eV": -4.4, "upper_mark_eV": -0.2}, "Zn 3d": {"electrons_per_atom": 9.9, "centre_eV": -7.56, "lower_mark_eV": -7.9, "upper_mark_eV": -7.3}, "In 5s": {"electrons_per_atom": 1.3, "centre_eV": -5.92, "lower_mark_eV": -8.5, "upper_mark_eV": -2.3}, "In 5p": {"electrons_per_atom": 2.8, "centre_eV": -2.52, "lower_mark_eV": -6.6, "upper_mark_eV": -0.6}, "Ga 4s": {"electrons_per_atom": 1.3, "centre_eV": -6.16, "lower_mark_eV": -9.0, "upper_mark_eV": -2.3}, "Ga 4p": {"electrons_per_atom": 2.5, "centre_eV": -2.83, "lower_mark_eV": -7.2, "upper_mark_eV": -0.7}}, "states_at_the_fermi_level_per_eV_per_atom": 0.3, "mean_states_per_eV_per_atom_in_ranges_from_the_fermi_level": {"−1.5 to 0 eV": 0.51, "−0.3 to 0 eV": 0.34, "0 to 0.3 eV": 0.28, "0 to 1.5 eV": 0.38}, "shares_at_the_fermi_level_percent": {"La 5d": 38, "In 5p": 31, "Ga 4p": 9, "La 4f": 6, "In 5s": 3, "Ga 4s": 2, "Zn 3d": 1, "the rest": 11}, "states_at_the_fermi_level_per_eV_per_atom_of_its_element": {"La 5d": 0.57, "La 4f": 0.087, "Zn 3d": 0.01, "In 5s": 0.027, "In 5p": 0.31, "Ga 4s": 0.047, "Ga 4p": 0.26}}, "ground_state": {"method": "r²SCAN", "program": "our DFT code", "energy_above_hull_meV_per_atom": 54, "magnetic_order": "none"}, "notes_on_the_results": {"notes": ["Within 1.5 eV of the Fermi level the density of states, per eV and atom and averaged over about 0.1 eV, is highest (0.96) at the upper end of that range. Within 1.5 eV of the Fermi level it is lowest (0.15) at +0.70 eV."]}, "run_times": {"this_property": ["Our DFT code, r²SCAN single point with density of states (10 atoms, 256 k-points, 1,350-point k-mesh for the density of states): 37 s on 16 vCPUs (AMD EPYC)."]}}